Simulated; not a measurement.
{"formula": "SrMn2O4", "space_group": "Pmmn", "property": "magnetic ordering temperature, exchange couplings and magnons", "method": {"name": "r²SCAN linear response, with a classical Monte Carlo", "program": "The DFT code and UppASD 6.0.2"}, "notes": ["These values belong to the calculated collinear order, which may well not be the real one, and another order would have others.", "The spins are turned slightly, with all the electrons free to relax, and the energy is mapped on E = −Σ J e·e over pairs of unit vectors, so a positive J favours parallel spins.", "The response leaves out the U with which the crystal was relaxed.", "The model leaves out anisotropy, which can hold a collinear order against a small gain.", "The Curie–Weiss temperature is much rougher than an ordering temperature, and can have the wrong sign where couplings compete.", "A coupling's neighbours are the number of such pairs that an atom of its first site has, on average.", "With the same couplings, quantum spins S would have mean-field and Curie–Weiss temperatures (S + 1)/S times as large as these classical ones.", "An element's sites are numbered as they come in the structure.", "The remaining notes are on the crystal's structure and ground state.", "In our tests on oxides, the gap in r²SCAN with a U missed measured ones by 0.5 eV on average, and was about as often too wide as too narrow.", "r²SCAN+U can choose the wrong magnetic order, or give one to a crystal that really has none."], "caution": "Some of these results are doubtful; see the notes after them.", "values": {"neel_temperature_K": null, "mean_field_temperature_K": null, "curie_weiss_temperature_K": -342, "model_keeps_the_order": false, "magnon_bandwidth_meV": null, "mean_spins_with_what_they_induce_μB": {"Mn1": 3.94, "Mn2": 3.95}, "chief_couplings": [{"pair": "Mn1–Mn1", "distance_Å": 2.82, "neighbours": 2, "spins": "opposed", "J_meV": -27.7}, {"pair": "Mn2–Mn2", "distance_Å": 2.85, "neighbours": 2, "spins": "opposed", "J_meV": -26.4}, {"pair": "Mn2–Mn2", "distance_Å": 8.43, "neighbours": 4, "spins": "parallel", "J_meV": 0.11}, {"pair": "Mn1–Mn2", "distance_Å": 3.07, "neighbours": 1, "spins": "opposed", "J_meV": -16.7}, {"pair": "Mn1–Mn2", "distance_Å": 3.07, "neighbours": 1, "spins": "parallel", "J_meV": -9.9}, {"pair": "Mn1–Mn2", "distance_Å": 3.3, "neighbours": 2, "spins": "half opposed", "J_meV": -3.8}]}, "structure": {"origin_choice": 2, "cell": {"a": 5.649, "b": 11.562, "c": 5.702}, "sites": [["Sr", "2a", 0.25, 0.25, 0.1733], ["Sr", "2b", 0.25, 0.75, 0.3928], ["Mn", "4c", 0, 0, 0], ["Mn", "4e", 0.25, 0.0099, 0.5227], ["O", "4e", 0.25, 0.0941, 0.8715], ["O", "4e", 0.25, 0.5905, 0.1235], ["O", "8g", 0.0012, 0.5983, 0.6166]], "relaxed_in": "r²SCAN+U (U = 1.7 eV on Mn)", "starting_structure": "a guess, made by putting other elements into another crystal's structure, and relaxing or resizing it with learned potentials"}, "ground_state": {"method": "r²SCAN+U", "program": "dft", "energy_above_hull_meV_per_atom": 9, "magnetic_order": "antiferromagnetic"}, "notes_on_the_results": {"notes": ["In this calculation it is an insulator.", "All of one atom's couplings add up to: Mn1 +60.9, Mn2 +60.1 meV. In such a sum each counts as positive where it favours this order. The model fades them out between 7 and 14 Å, and each sum is of the faded ones, though the chief couplings are given whole. Pairs that the crystal's symmetry relates have different couplings in this order, which no Heisenberg model on a rigid lattice would give. One cause may be that the order strains the cell, so that the pairs' lengths differ from those listed by up to 0.04 Å. The couplings are therefore averaged for all but the magnons, and then add up to: Mn1 +54.0, Mn2 +53.2 meV. In the model, parallel spins lie 71 meV per spin above this order, with the structure held.", "Cooled in UppASD, the model ends in a spiral or canted state, 1.5 meV per spin below this order. That gain is 5.3% of the cooled state's energy. In that state the Mn1–Mn2 pairs at 3.07 Å that are parallel in this order have a mean cosine of −0.17, and the Mn1–Mn2 pairs at 3.07 Å that are opposed in this order have a mean cosine of −0.17.", "In a classical Monte Carlo (UppASD) the cooled state orders at 38 K, against 218 K in mean field. Since that state isn't the collinear order that was calculated, neither of its temperatures is given as a value. Couplings from small turns may not hold so far from the calculated order, so they suggest only that turning some spins would lower it. In one direction its order has next to no stiffness, since its layers or chains are hardly coupled or since couplings cancel, and a lone layer or chain of such spins never quite orders. So the Monte Carlo's figure is only an estimate: the temperature at which the order spreads across the finite sample that was simulated, or across one of its layers. Whether and where the real crystal orders would depend on its anisotropy and on quantum fluctuations, which are left out.", "The response is on a k-mesh of 75 points, with a smearing of 0.05 eV.", "For Cr, Mn, Fe and Ni, r²SCAN's couplings are usually too strong (judging by Alaei et al., arXiv:2504.15764). Classical spins order too low, which partly hides that in the temperature.", "The remaining notes are on the crystal's structure and ground state.", "In its magnetic order, a distortion shifts atoms by up to 0.09 Å, which is averaged out in the structure that is given."]}, "run_times": {"this_property": ["r²SCAN single point (28 atoms, 48 k-points, spin-polarised, light settings): 39 s on 16 vCPUs (AMD EPYC).", "r²SCAN single point with exchange couplings (28 atoms, 75 k-points, spin-polarised): 12 min on 16 vCPUs (Intel Xeon).", "UppASD, classical Heisenberg Monte Carlo temperature scan with the model's ground state and spin waves (8 spins and 968 couplings per cell, supercells of some thousands of spins): 4.8 min on 2 vCPUs (AMD EPYC).", "Together these used 3.6 vCPU-hours."]}}